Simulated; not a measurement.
{"formula": "C13H14N2O6", "space_group": "P1", "property": "electric field gradients and quadrupole couplings", "method": {"name": "r²SCAN+rVV10", "program": "dft", "known_error": "In our tests on 74 crystals, 83 quadrupole couplings of various elements lay typically 10% from the measured ones, and within 25% four times in five, though small ones can be far off."}, "notes": ["The gradients are for atoms at rest. Vzz is the tensor's principal value of largest size. A coupling is the size of eQVzz/h, for the isotope's tabulated quadrupole moment Q (Stone, IAEA, INDC(NDS)-0833, 2021). A site's number counts its element's sites in the structure's order.", "Our tests had no ²H, and no ¹⁴N in a molecule. Where water or a CH₃, NH₃ or NH₄ group turns, a measured coupling is an average, and can be far smaller."], "caution": "Some of these results are doubtful; see the notes after them.", "values": {"sites": {"C1": {"Vzz_1e21_V_per_m2": -2.39, "asymmetry": 0.59}, "C2": {"Vzz_1e21_V_per_m2": 2.63, "asymmetry": 0.36}, "C3": {"Vzz_1e21_V_per_m2": -3.12, "asymmetry": 0.14}, "C4": {"Vzz_1e21_V_per_m2": 2.7, "asymmetry": 0.08}, "C5": {"Vzz_1e21_V_per_m2": 5.18, "asymmetry": 0.12}, "C6": {"Vzz_1e21_V_per_m2": 2.01, "asymmetry": 0.41}, "C7": {"Vzz_1e21_V_per_m2": 3.2, "asymmetry": 0.1}, "C8": {"Vzz_1e21_V_per_m2": 4.51, "asymmetry": 0.09}, "C9": {"Vzz_1e21_V_per_m2": -3.38, "asymmetry": 0.82}, "C10": {"Vzz_1e21_V_per_m2": 3.82, "asymmetry": 0.26}, "C11": {"Vzz_1e21_V_per_m2": 4.17, "asymmetry": 0.21}, "C12": {"Vzz_1e21_V_per_m2": 0.95, "asymmetry": 0.86}, "C13": {"Vzz_1e21_V_per_m2": 2.78, "asymmetry": 0.44}, "H1": {"Vzz_1e21_V_per_m2": 3.08, "asymmetry": 0.21, "isotope": "2H", "quadrupole_coupling_size_MHz": 0.213, "highest_NQR_line_MHz": 0.171}, "H2": {"Vzz_1e21_V_per_m2": 2.7, "asymmetry": 0.09, "isotope": "2H", "quadrupole_coupling_size_MHz": 0.186, "highest_NQR_line_MHz": 0.144}, "H3": {"Vzz_1e21_V_per_m2": 2.68, "asymmetry": 0.1, "isotope": "2H", "quadrupole_coupling_size_MHz": 0.185, "highest_NQR_line_MHz": 0.143}, "H4": {"Vzz_1e21_V_per_m2": 2.95, "asymmetry": 0.06, "isotope": "2H", "quadrupole_coupling_size_MHz": 0.204, "highest_NQR_line_MHz": 0.156}, "H5": {"Vzz_1e21_V_per_m2": 2.79, "asymmetry": 0.09, "isotope": "2H", "quadrupole_coupling_size_MHz": 0.193, "highest_NQR_line_MHz": 0.149}, "H6": {"Vzz_1e21_V_per_m2": 2.67, "asymmetry": 0.09, "isotope": "2H", "quadrupole_coupling_size_MHz": 0.184, "highest_NQR_line_MHz": 0.142}, "H7": {"Vzz_1e21_V_per_m2": 2.91, "asymmetry": 0.06, "isotope": "2H", "quadrupole_coupling_size_MHz": 0.201, "highest_NQR_line_MHz": 0.154}, "H8": {"Vzz_1e21_V_per_m2": 2.69, "asymmetry": 0.09, "isotope": "2H", "quadrupole_coupling_size_MHz": 0.186, "highest_NQR_line_MHz": 0.144}, "H9": {"Vzz_1e21_V_per_m2": 3.41, "asymmetry": 0.16, "isotope": "2H", "quadrupole_coupling_size_MHz": 0.236, "highest_NQR_line_MHz": 0.186}, "H10": {"Vzz_1e21_V_per_m2": 2.67, "asymmetry": 0.07, "isotope": "2H", "quadrupole_coupling_size_MHz": 0.184, "highest_NQR_line_MHz": 0.141}, "H11": {"Vzz_1e21_V_per_m2": 2.66, "asymmetry": 0.06, "isotope": "2H", "quadrupole_coupling_size_MHz": 0.184, "highest_NQR_line_MHz": 0.141}, "H12": {"Vzz_1e21_V_per_m2": 2.6, "asymmetry": 0.05, "isotope": "2H", "quadrupole_coupling_size_MHz": 0.18, "highest_NQR_line_MHz": 0.137}, "H13": {"Vzz_1e21_V_per_m2": 2.76, "asymmetry": 0.17, "isotope": "2H", "quadrupole_coupling_size_MHz": 0.191, "highest_NQR_line_MHz": 0.151}, "H14": {"Vzz_1e21_V_per_m2": 2.94, "asymmetry": 0.05, "isotope": "2H", "quadrupole_coupling_size_MHz": 0.203, "highest_NQR_line_MHz": 0.155}, "O1": {"Vzz_1e21_V_per_m2": 16.9, "asymmetry": 0.66, "isotope": "17O", "quadrupole_coupling_size_MHz": 10.5, "highest_NQR_line_MHz": 2.93}, "O2": {"Vzz_1e21_V_per_m2": -15.8, "asymmetry": 0.95, "isotope": "17O", "quadrupole_coupling_size_MHz": 9.78, "highest_NQR_line_MHz": 2.61}, "O3": {"Vzz_1e21_V_per_m2": 15.1, "asymmetry": 0.56, "isotope": "17O", "quadrupole_coupling_size_MHz": 9.36, "highest_NQR_line_MHz": 2.66}, "O4": {"Vzz_1e21_V_per_m2": -13.6, "asymmetry": 0.33, "isotope": "17O", "quadrupole_coupling_size_MHz": 8.41, "highest_NQR_line_MHz": 2.47}, "O5": {"Vzz_1e21_V_per_m2": -16.0, "asymmetry": 0.05, "isotope": "17O", "quadrupole_coupling_size_MHz": 9.88, "highest_NQR_line_MHz": 2.96}, "O6": {"Vzz_1e21_V_per_m2": 16.3, "asymmetry": 0.94, "isotope": "17O", "quadrupole_coupling_size_MHz": 10.1, "highest_NQR_line_MHz": 2.69}, "N1": {"Vzz_1e21_V_per_m2": -11.9, "asymmetry": 0.07, "Vzz_axis": "at 69° to its shortest bond (to N)", "isotope": "14N", "quadrupole_coupling_size_MHz": 5.89, "highest_NQR_line_MHz": 4.52}, "N2": {"Vzz_1e21_V_per_m2": 5.17, "asymmetry": 0.88, "Vzz_axis": "towards a neighbouring N", "isotope": "14N", "quadrupole_coupling_size_MHz": 2.56, "highest_NQR_line_MHz": 2.48}}}, "structure": {"cell": {"a": 5.457, "b": 8.091, "c": 8.032, "alpha": 96.52, "beta": 107.73, "gamma": 103.75}, "sites": [["C", "1a", 0, 0, 0], ["C", "1a", 0.0169, 0.8429, 0.0499], ["C", "1a", 0.1158, 0.0606, 0.8749], ["C", "1a", 0.1549, 0.7474, 0.9797], ["C", "1a", 0.1723, 0.269, 0.6944], ["C", "1a", 0.2543, 0.9636, 0.8052], ["C", "1a", 0.274, 0.8085, 0.8595], ["C", "1a", 0.4839, 0.4227, 0.2786], ["C", "1a", 0.5248, 0.1671, 0.372], ["C", "1a", 0.5558, 0.6742, 0.5219], ["C", "1a", 0.6236, 0.3386, 0.1722], ["C", "1a", 0.6499, 0.1834, 0.2369], ["C", "1a", 0.6784, 0.5922, 0.4001], ["H", "1a", 0.0638, 0.6221, 0.4767], ["H", "1a", 0.0844, 0.167, 0.5743], ["H", "1a", 0.1016, 0.3815, 0.6687], ["H", "1a", 0.1649, 0.6241, 0.0167], ["H", "1a", 0.3448, 1.0081, 0.7096], ["H", "1a", 0.2977, 0.4425, 0.1953], ["H", "1a", 0.3831, 0.7338, 0.8062], ["H", "1a", 0.3911, 0.303, 0.7374], ["H", "1a", 0.3742, 0.837, 0.415], ["H", "1a", 0.5012, 0.5827, 0.604], ["H", "1a", 0.7062, 0.7911, 0.6102], ["H", "1a", 0.7228, 0.681, 0.3124], ["H", "1a", 0.8477, 0.2125, 0.0127], ["H", "1a", 0.9213, 0.7972, 0.1425], ["O", "1a", 0.0812, 0.2121, 0.8338], ["O", "1a", 0.3215, 0.7138, 0.4202], ["O", "1a", 0.417, 0.3004, 0.3875], ["O", "1a", 0.5034, 0.0578, 0.4632], ["O", "1a", 0.7098, 0.3997, 0.0605], ["O", "1a", 0.91, 0.5559, 0.5048], ["N", "1a", 0.7732, 0.0722, 0.1915], ["N", "1a", 0.8701, 0.1051, 0.0666]], "relaxed_in": "r²SCAN+rVV10", "starting_structure": "a measured one from the Crystallography Open Database"}, "ground_state": {"method": "r²SCAN+rVV10", "program": "dft", "energy_above_hull_meV_per_atom": 278, "magnetic_order": "none"}, "notes_on_the_results": {"notes": ["By Löwdin's projections, N1's p orbital along the axis of Vzz holds 1.59 electrons, and the two across it 1.05 each on average; N2's p orbital along the axis of Vzz holds 1.09 electrons, and the two across it 1.38 each on average. These counts move charge from anions to cations, so they compare only between sites with like neighbours, and to about 0.03 electron. In our tests such counts followed large changes of a gradient, but not always those of about 10%.", "Where the asymmetry is near 1, Vzz's sign and axis say little.", "The remaining notes are on the crystal's structure and ground state.", "Its volume ends 7% smaller than in the measured structure from which it began. The calculation leaves out thermal and zero-point expansion.", "In our tests on crystals of molecules, so narrow a gap in r²SCAN+rVV10 was typically 25 to 40% narrower than HSE06's, which may itself be too narrow."]}, "run_times": {"this_property": ["r²SCAN+rVV10 single point with electric field gradients (35 atoms, 140 k-points): 18 s on 16 vCPUs (AMD EPYC).", "r²SCAN+rVV10 single point (35 atoms, 140 k-points): 25 s on 16 vCPUs (AMD EPYC).", "Together these used 11 vCPU-minutes."]}}